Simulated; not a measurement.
{"formula": "Dy3NiGaS7", "space_group": "P6_3", "property": "effective masses", "method": {"name": "r²SCAN without spin–orbit coupling or phonons, as the bare bands' conductivity masses, averaged over each edge's carriers at 300 K", "program": "Our DFT code and BoltzTraP2 26.3.1", "known_error": "We have no test on magnets or on bands as narrow as its electrons', whose masses depend strongly on the functional, and whose real carriers often hop as small polarons."}, "notes": ["A carrier's mass is the harmonic mean over directions.", "The distance to the next band is the least at one k-point, among the states within 0.1 eV of the edge.", "Real 4f levels, which are left out, can lie within the gap, and then take the place of a band edge.", "The moments are held in their order, which a real crystal may have lost at 300 K. Another order, even of nearly the same energy, can halve or double a heavy mass.", "Coordinates of k are in the reciprocal axes of the conventional cell.", "The remaining notes are on the crystal's structure and ground state.", "Dy is calculated as trivalent, with its 4f electrons held in the core, so their moment and levels are left out. Its PAW file is pslibrary's, regenerated with an added f projector that was set by agreement with VASP.", "r²SCAN can choose the wrong magnetic order, or give one to a crystal that really has none."], "caution": "Some of these results are doubtful; see the notes after them.", "values": {"electron_mass_mₑ": 5.7, "electron_masses_by_direction_mₑ": {"in the ab plane": 6.4, "along c": 4.8}, "electron_density_of_states_mass_mₑ": 6.3, "effective_density_of_conduction_states_at_300_K_per_cm3": 4e+20, "conduction_bottom_at": "L", "distance_to_the_next_conduction_band_of_its_spin_eV": 0.0, "hole_mass_mₑ": 2.3, "hole_masses_by_direction_mₑ": {"in the ab plane": 1.9, "along c": 4.1}, "hole_density_of_states_mass_mₑ": 6.1, "effective_density_of_valence_states_at_300_K_per_cm3": 3.8e+20, "valence_top_at": "near k = (0.17, 0.04, 0.33)", "distance_to_the_next_valence_band_of_its_spin_eV": 0.0}, "structure": {"cell": {"a": 9.555, "c": 6.143}, "sites": [["Dy", "6c", 0.1564, 0.3763, 0], ["Ni", "2a", 0, 0, 0.3331], ["Ga", "2b", "1/3", "2/3", 0.4264], ["S", "2b", "1/3", "2/3", 0.7913], ["S", "6c", 0.0875, 0.5666, 0.2691], ["S", "6c", 0.1014, 0.2322, 0.5937]], "relaxed_in": "r²SCAN", "starting_structure": "a calculated one from the Materials Project"}, "ground_state": {"method": "r²SCAN", "program": "our DFT code", "energy_above_hull_meV_per_atom": 1, "magnetic_order_without_4f_moments": "antiferromagnetic"}, "notes_on_the_results": {"notes": ["HSE06 puts the valence top at Γ, so the holes' masses may differ from these.", "The gap of these bands, 1.60 eV, is well under HSE06's, 2.85, but HSE06 can overstate the gaps of such compounds, so either may be the nearer.", "The remaining notes are on the crystal's structure and ground state.", "Without a U, the gap in r²SCAN of a compound with moments on an open d shell can be several times too narrow."]}, "run_times": {"this_property": ["Our DFT code, r²SCAN single point with band energies, 6 runs (24 atoms, 96 k-points, spin-polarised): from 36 s (bands at 1 k-point) to 3.7 min (bands at 320 k-points) on 16 vCPUs (AMD EPYC), summing to 13 min.", "BoltzTraP2, band interpolation and Boltzmann transport (24 atoms, 14 bands, 497 irreducible k-points): 6 s on 4 vCPUs (AMD EPYC).", "Together these used 3.6 vCPU-hours."]}}